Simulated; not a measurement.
{"material": "amorphous SiO₂/largely crystalline HfO₂ with an oxide layer of 50% Al and 50% In", "family": "dipole layers between amorphous silica and largely crystalline hafnia", "design": {"dopant": "Al", "codopant": "In", "share": 50}, "added_cations_1e14_per_cm2": {"Al": 3.63, "In": 3.63}, "method": "Learned potentials made this structure. NEP89 quenched the two films, and PET-MAD relaxed them, and then, with every mass set to 25 u, melted the middle of the stack at 5000 K, held it at 3200 K for 4.5 ps, cooled it to 1400 K in 9 ps and then to 100 K, and relaxed it. r²SCAN at 500 eV (PAW, Γ point, dipole correction) then relaxed it for up to 12 steps, towards 0.12 eV/Å. Atoms tagged 0 stayed where the potentials put them, and those tagged 2 moved as one body. The undoped stacks' and crystalline oxides' values were calculated beforehand in the DFT code, with the same PAW files. A threshold shift is the vacuum step of a blank, which is the same stack with a layer of HfO₂, less this stack's.", "check_against_measurements": "This method missed its check: for six elements, differences between mean shifts were 0.32 V off, where 0.25 was allowed and predicting no change gives 0.44. That supports a large change's direction, and not its size. The other quantities are unchecked. Measured with Al alone, in other stacks: +40 mV for each 10¹⁴/cm² (Suarez-Segovia et al., IEEE Electron Device Letters), and +0.12 V for 0.56 nm of its oxide (Zheng et al., IEEE Transactions on Electron Devices, 2022). No measured shift was compared for In.", "limits": "There is no silicon channel, gate metal or fixed charge, and the layer was put at the interface by hand. The potentials have no explicit long-range electrostatics. PET-MAD's energies favour large dipoles more than r²SCAN's do, so it probably exaggerates differences between layers. The slab's free faces can set its gap. The melt's height is fixed by an assumed volume for each oxide, which the added thickness mostly repeats.", "note": "This is one small glass. Its step scatters from glass to glass by 0.6 to 1.2 V, depending on the layer, so only the mean of many is a prediction. A state's shares are as the DFT code divides it among the atoms, and another division would give other shares.", "zero_of_the_shifts": "The blank only adds HfO₂ to HfO₂, which should shift nothing, yet its vacuum step lies 0.26 ± 0.05 V from that of the stack with no layer, for an unknown cause. So the zero of these shifts is unsure by about that much, and those from the blank were mostly more negative than the measured ones.", "threshold_shift_of_all_cells_V": {"mean": 0.037, "standard_error": 0.075, "cells": 128, "mean_from_the_stack_with_no_layer": 0.302}, "r2SCAN": {"vacuum_step_hafnia_less_silica_eV": -0.801, "slab_gap_eV": 2.015, "highest_filled_state_shares": {"O": 0.95, "Si": 0.0, "Hf": 0.05, "Al": 0.0, "In": 0.0}, "lowest_empty_state_shares": {"O": 0.48, "Si": 0.04, "Hf": 0.01, "Al": 0.01, "In": 0.46}, "threshold_shift_V": -0.538, "largest_force_left_eV_per_angstrom": 0.409, "dopants": {"Al": {"effective_coordination_number": 4.22, "oxygen_bond_angstrom": 1.801, "share_of_its_oxygens_on_Si": 0.47, "share_of_its_oxygens_on_Hf": 0.47}, "In": {"effective_coordination_number": 4.4, "oxygen_bond_angstrom": 2.118, "share_of_its_oxygens_on_Si": 0.88, "share_of_its_oxygens_on_Hf": 0.38}}, "Si_O_Si_bridges": 37, "oxygens_on_one_Si": 22, "O_O_bonds": 0}, "structure_from_the_learned_potentials": {"cell_angstrom": [10.5, 10.5, 29.0], "elements": "O Si O O O O Si O O O Si O O O Si O O Si O Si O Si O O O Si O Si Si O Si Si O O O O Si O O O O O Si O O O O O Si Si Si Si O O O O O O O O Si O O Si Si Si O O Si O Si O Hf O O O Hf Hf Hf O O O Hf Hf O O O Hf Hf O O Hf O O O O Hf O O Hf Hf Hf O O O O O O Hf O Hf O O O O O Hf O Hf Hf O Hf O Hf O O O O O O Hf O Hf O O O O O Hf Hf O O O O O Al In O O In In Al O O O O Al Al In O O O O O", "tags": "10101111011001011011101010001011110111000010000100101010010000010110110022222221112212211212111112211222112221112121212121212121221122121211121111111111111111111111", "positions_angstrom": [[9.096, 0.68, 15.213], [9.276, 6.598, 8.907], [1.864, 10.395, 10.916], [2.996, 5.014, 5.19], [9.155, 2.819, 10.355], [0.74, 6.415, 14.161], [2.027, 5.491, 14.455], [1.277, 2.902, 11.311], [1.563, 6.036, 6.921], [8.404, 6.321, 10.261], [0.143, 3.605, 10.377], [9.256, 2.443, 7.474], [2.486, 1.594, 8.914], [5.995, 6.523, 14.042], [8.118, 1.306, 7.363], [10.488, 8.73, 11.93], [6.448, 7.602, 11.408], [5.619, 5.34, 8.461], [4.346, 0.834, 10.898], [3.062, 0.459, 9.976], [0.05, 5.127, 10.928], [3.418, 9.474, 7.444], [5.565, 1.642, 13.164], [8.483, 7.932, 8.388], [7.923, 9.589, 13.474], [4.455, 5.193, 5.892], [5.246, 6.572, 5.53], [1.819, 4.564, 6.257], [0.676, 4.066, 16.728], [4.248, 5.209, 7.55], [5.1, 2.063, 11.673], [2.4, 3.154, 12.5], [3.354, 6.349, 14.936], [1.831, 4.41, 15.653], [0.328, 7.123, 8.853], [7.196, 5.1, 12.21], [1.197, 9.887, 12.303], [3.892, 3.147, 11.792], [0.644, 3.569, 8.761], [4.739, 2.2, 7.607], [10.146, 8.079, 6.479], [4.772, 8.794, 6.868], [7.429, 5.81, 13.651], [6.522, 4.073, 7.942], [7.016, 1.912, 6.329], [3.622, 9.763, 9.046], [6.17, 6.789, 7.988], [6.488, 2.434, 10.899], [5.922, 2.996, 6.85], [5.887, 7.631, 6.615], [7.856, 1.76, 10.286], [8.675, 8.676, 6.963], [2.217, 9.544, 13.468], [8.685, 10.321, 7.012], [2.295, 4.683, 13.069], [0.257, 4.085, 6.154], [2.465, 3.141, 6.778], [8.308, 0.416, 11.041], [2.119, 8.528, 7.297], [7.323, 1.287, 8.778], [10.026, 3.853, 7.607], [3.101, 0.407, 6.711], [5.366, 3.873, 5.59], [6.918, 6.152, 10.961], [0.922, 7.451, 7.36], [8.292, 9.771, 15.092], [4.957, 7.735, 18.305], [9.201, 5.213, 8.008], [5.483, 2.301, 14.691], [5.77, 5.399, 10.056], [3.167, 1.871, 7.459], [7.318, 8.254, 6.125], [9.707, 2.406, 22.281], [8.352, 9.41, 23.741], [3.101, 5.906, 23.751], [8.351, 5.905, 23.743], [9.72, 5.904, 22.274], [7.05, 4.153, 23.38], [9.719, 9.407, 22.272], [4.408, 0.607, 18.249], [1.185, 4.216, 18.287], [6.939, 2.426, 15.378], [1.805, 7.655, 23.381], [7.056, 7.656, 23.372], [6.315, 4.317, 18.383], [8.293, 0.67, 21.791], [5.902, 2.408, 23.809], [0.456, 10.032, 18.119], [8.318, 7.78, 19.484], [3.043, 4.148, 21.8], [9.306, 2.412, 20.224], [1.797, 0.658, 23.388], [6.908, 9.692, 15.916], [4.27, 9.353, 20.267], [3.828, 3.728, 18.008], [4.288, 5.757, 20.072], [5.721, 9.715, 17.549], [0.649, 2.406, 23.81], [5.572, 4.153, 21.996], [8.409, 2.091, 16.664], [5.342, 2.536, 18.547], [4.467, 5.906, 22.278], [0.324, 4.153, 21.998], [5.912, 5.911, 23.801], [10.312, 5.504, 16.764], [2.447, 6.965, 17.766], [3.056, 7.658, 21.797], [5.571, 0.66, 21.996], [4.455, 2.407, 22.288], [1.21, 10.339, 16.363], [3.025, 0.44, 19.708], [1.379, 1.103, 18.955], [5.913, 9.404, 23.802], [6.851, 1.229, 17.821], [5.582, 7.657, 21.984], [10.455, 2.746, 16.133], [7.05, 0.659, 23.38], [1.952, 9.134, 19.289], [4.467, 9.408, 22.28], [0.579, 6.276, 18.613], [3.093, 2.409, 23.769], [3.325, 7.613, 19.644], [8.294, 4.147, 21.792], [7.958, 4.142, 19.652], [0.66, 5.909, 23.805], [4.578, 1.205, 15.476], [3.101, 9.409, 23.752], [6.762, 2.42, 20.046], [0.323, 0.66, 21.997], [3.042, 0.67, 21.802], [8.877, 6.683, 15.996], [7.075, 9.367, 19.06], [1.798, 4.153, 23.387], [8.344, 2.408, 23.76], [4.895, 3.805, 14.582], [0.334, 7.656, 21.988], [4.242, 8.878, 16.208], [8.307, 7.658, 21.787], [8.156, 0.808, 19.652], [2.92, 4.285, 19.612], [7.047, 6.196, 19.781], [0.659, 9.403, 23.804], [9.281, 0.662, 17.962], [10.002, 7.933, 18.165], [7.909, 5.146, 15.041], [6.07, 6.117, 18.216], [10.312, 6.587, 12.331], [7.604, 6.944, 17.47], [2.182, 2.055, 13.651], [3.982, 10.008, 14.48], [5.896, 8.592, 13.074], [9.112, 10.041, 12.26], [8.6, 6.917, 13.458], [5.119, 5.973, 16.664], [1.83, 6.064, 20.092], [9.251, 8.557, 15.53], [4.939, 5.447, 15.032], [3.845, 7.234, 16.713], [0.748, 1.133, 14.865], [3.965, 2.42, 20.172], [9.425, 9.542, 20.165], [0.044, 0.432, 12.875], [9.568, 5.896, 19.976], [8.719, 3.604, 17.898]]}, "structure_after_r2SCAN": {"cell_angstrom": [10.5, 10.5, 29.0], "elements": "O Si O O O O Si O O O Si O O O Si O O Si O Si O Si O O O Si O Si Si O Si Si O O O O Si O O O O O Si O O O O O Si Si Si Si O O O O O O O O Si O O Si Si Si O O Si O Si O Hf O O O Hf Hf Hf O O O Hf Hf O O O Hf Hf O O Hf O O O O Hf O O Hf Hf Hf O O O O O O Hf O Hf O O O O O Hf O Hf Hf O Hf O Hf O O O O O O Hf O Hf O O O O O Hf Hf O O O O O Al In O O In In Al O O O O Al Al In O O O O O", "tags": "10101111011001011011101010001011110111000010000100101010010000010110110022222221112212211212111112211222112221112121212121212121221122121211121111111111111111111111", "positions_angstrom": [[9.009, 0.693, 14.923], [9.276, 6.598, 8.907], [1.794, 10.323, 10.792], [2.996, 5.014, 5.19], [9.134, 2.8, 10.339], [0.643, 6.308, 14.078], [1.948, 5.378, 14.296], [1.241, 2.782, 11.265], [1.563, 6.036, 6.921], [8.409, 6.454, 10.333], [0.125, 3.55, 10.355], [9.256, 2.443, 7.474], [2.486, 1.594, 8.914], [6.061, 6.064, 14.148], [8.118, 1.306, 7.363], [10.514, 8.578, 11.77], [6.293, 7.445, 11.721], [5.619, 5.34, 8.461], [4.301, 0.765, 10.862], [3.024, 0.436, 9.942], [0.003, 5.06, 10.91], [3.418, 9.474, 7.444], [5.471, 1.37, 13.091], [8.483, 7.932, 8.388], [8.059, 9.449, 13.228], [4.455, 5.193, 5.892], [5.246, 6.572, 5.53], [1.819, 4.564, 6.257], [0.665, 3.935, 16.546], [4.248, 5.209, 7.55], [5.084, 1.95, 11.625], [2.411, 3.047, 12.394], [3.318, 6.19, 14.714], [1.821, 4.261, 15.468], [0.328, 7.123, 8.853], [7.363, 4.968, 12.172], [1.254, 9.699, 12.166], [3.911, 3.082, 11.719], [0.644, 3.569, 8.761], [4.739, 2.2, 7.607], [10.146, 8.079, 6.479], [4.772, 8.794, 6.868], [7.537, 5.454, 13.714], [6.522, 4.073, 7.942], [7.016, 1.912, 6.329], [3.622, 9.763, 9.046], [6.17, 6.789, 7.988], [6.505, 2.34, 10.941], [5.922, 2.996, 6.85], [5.887, 7.631, 6.615], [7.868, 1.73, 10.264], [8.675, 8.676, 6.963], [2.384, 9.306, 13.203], [8.685, 10.321, 7.012], [2.198, 4.573, 12.919], [0.257, 4.085, 6.154], [2.465, 3.141, 6.778], [8.396, 0.358, 10.897], [2.119, 8.528, 7.297], [7.323, 1.287, 8.778], [10.026, 3.853, 7.607], [3.101, 0.407, 6.711], [5.366, 3.873, 5.59], [6.92, 6.114, 11.04], [0.922, 7.451, 7.36], [8.444, 9.694, 14.819], [4.913, 7.714, 17.896], [9.201, 5.213, 8.008], [5.402, 2.104, 14.56], [5.814, 5.404, 10.063], [3.167, 1.871, 7.459], [7.318, 8.254, 6.125], [9.762, 2.221, 21.946], [8.408, 9.225, 23.406], [3.157, 5.721, 23.416], [8.407, 5.721, 23.408], [9.775, 5.72, 21.939], [7.106, 3.968, 23.045], [9.775, 9.222, 21.938], [4.401, 0.294, 17.928], [1.21, 4.055, 18.083], [6.849, 2.403, 15.188], [1.86, 7.471, 23.046], [7.112, 7.472, 23.038], [6.298, 4.061, 18.095], [8.349, 0.485, 21.456], [5.958, 2.223, 23.474], [0.452, 9.863, 17.789], [8.326, 7.558, 19.185], [3.099, 3.964, 21.465], [9.342, 2.21, 19.886], [1.853, 0.473, 23.053], [6.928, 9.337, 15.392], [4.274, 9.179, 19.94], [3.785, 3.422, 17.646], [4.402, 5.602, 19.578], [5.801, 9.53, 17.234], [0.705, 2.221, 23.476], [5.628, 3.969, 21.661], [8.368, 2.068, 16.422], [5.326, 2.28, 18.164], [4.523, 5.722, 21.944], [0.379, 3.969, 21.663], [5.967, 5.726, 23.466], [10.345, 5.365, 16.586], [2.417, 6.906, 17.421], [3.112, 7.473, 21.462], [5.627, 0.475, 21.662], [4.511, 2.223, 21.953], [1.393, 10.278, 15.931], [3.018, 0.245, 19.41], [1.397, 0.898, 18.548], [5.968, 9.22, 23.468], [6.872, 0.959, 17.416], [5.638, 7.473, 21.65], [10.411, 2.659, 15.906], [7.106, 0.474, 23.045], [1.899, 8.952, 18.993], [4.522, 9.223, 21.946], [0.627, 6.12, 18.385], [3.149, 2.224, 23.434], [3.34, 7.466, 19.325], [8.35, 3.962, 21.457], [7.929, 3.898, 19.378], [0.716, 5.725, 23.47], [4.627, 1.023, 15.491], [3.156, 9.224, 23.418], [6.782, 2.145, 19.662], [0.379, 0.476, 21.662], [3.098, 0.485, 21.467], [9.018, 6.667, 15.856], [7.116, 9.169, 18.709], [1.854, 3.968, 23.052], [8.399, 2.223, 23.425], [4.681, 3.534, 14.386], [0.39, 7.472, 21.653], [4.441, 8.607, 15.546], [8.362, 7.474, 21.452], [8.226, 0.615, 19.352], [2.999, 4.098, 19.284], [7.072, 5.983, 19.479], [0.715, 9.219, 23.469], [9.322, 0.522, 17.594], [9.954, 7.695, 17.761], [8.286, 4.793, 14.955], [5.988, 5.856, 18.019], [10.155, 6.515, 12.268], [7.523, 6.768, 17.133], [2.261, 1.896, 13.541], [3.216, 10.168, 14.864], [6.309, 8.14, 13.658], [9.209, 9.914, 12.012], [8.45, 6.859, 13.614], [4.96, 5.708, 16.548], [1.942, 5.893, 19.794], [9.46, 8.613, 15.394], [4.776, 5.117, 14.954], [3.843, 7.103, 16.396], [0.587, 1.214, 14.591], [4.006, 2.202, 19.816], [9.509, 9.361, 19.761], [0.108, 0.242, 12.762], [9.613, 5.788, 19.692], [8.786, 3.501, 17.659]]}, "run_times": ["melt and quench of 2 cells with the learned potential PET-MAD, 64 runs (164 atoms): 1,983 to 5,738 s each on 4 vCPUs (AMD EPYC, Intel Xeon).", "r²SCAN relaxation, 128 runs (164 atoms): 97 to 1,461 s each on 16 vCPUs (AMD EPYC, Intel Xeon).", "HSE06 single point, 4 runs (164 atoms): 412 to 609 s each on 16 vCPUs (AMD EPYC)."]}